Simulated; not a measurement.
{"formula": "BeInVF6", "space_group": "P1", "property": "Bader charges", "method": {"name": "r²SCAN+U+rVV10 (U = 1 eV on V), with Bader's analysis of the density", "program": "our DFT code", "known_error": "In our tests on over 100 crystals, our DFT code's and VASP's mean charges of an element differed by 0.01 e in the median, and by about 0.3 e at most, in perchlorates, where our DFT code's match a calculation with all the electrons."}, "notes": ["Sites are numbered by element in the order of the structure's list, and are given only where an element's atoms differ by 0.05 e or more.", "A Bader charge is not an oxidation state: in a salt it's usually smaller, and in an alloy it also counts how the atoms share the space.", "Our own script averages the atoms' charges, and gives any maximum of the density on a bond between two like atoms of a non-metal or metalloid to those atoms.", "The remaining notes are on the crystal's structure and ground state.", "In our tests on five chlorides and bromides, the gap in r²SCAN with a U was up to 1.5 eV too narrow. We have tested no fluoride, whose gap may be several eV too narrow.", "r²SCAN+U+rVV10 can choose the wrong magnetic order, or give one to a crystal that really has none."], "caution": "The crystal's structure or ground state is in some doubt; see the notes after the results.", "structure": {"cell": {"a": 4.803, "b": 5.261, "c": 5.683, "alpha": 87.22, "beta": 86.54, "gamma": 65.73}, "sites": [["Be", "1a", 0, 0, 0], ["In", "1a", 0.3013, 0.2914, 0.4522], ["V", "1a", 0.5667, 0.6365, 0.8956], ["F", "1a", 0.1968, 0.9589, 0.76], ["F", "1a", 0.2639, 0.8058, 0.1641], ["F", "1a", 0.3624, 0.4164, 0.84], ["F", "1a", 0.7597, 0.8789, -0.0096], ["F", "1a", 0.7945, 0.5542, 0.6114], ["F", "1a", 0.8666, 0.3056, 0.0718]], "relaxed_in": "r²SCAN+U+rVV10 (U = 1 eV on V)", "starting_structure": "a calculated one from the Alexandria database"}, "values": {"mean_charges_e": {"Be": 1.78, "In": 0.97, "V": 2.11, "F": -0.81}, "charges_of_unlike_sites_e": {"F1": -0.85, "F2": -0.84, "F3": -0.73, "F4": -0.84, "F5": -0.75, "F6": -0.85}, "mean_basin_volumes_Å3": {"Be": 1.3, "In": 30.0, "V": 8.0, "F": 15.1}}, "ground_state": {"method": "r²SCAN+U+rVV10", "program": "our DFT code", "energy_above_hull_meV_per_atom": 71, "magnetic_order": "ferromagnetic", "kind_of_order_is_decided_in_this_method": false}, "notes_on_the_results": {"notes": ["The remaining notes are on the crystal's structure and ground state.", "The magnetic order is undecided, since the lowest states are too close to rank with confidence.", "The gap depends on the order: in r²SCAN+U+rVV10 and on the same k-points, another state, with opposed spins and no net moment, has a gap that is 0.11 eV wider."]}, "run_times": {"this_property": ["Our DFT code, r²SCAN+U+rVV10 single point with Bader charges (9 atoms, 336 k-points, spin-polarised): 56 s on 16 vCPUs (Intel Xeon)."]}}